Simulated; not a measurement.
{"formula": "LaRhP", "space_group": "I4_1md", "property": "surface energy and work function", "of": {"face": "(0 0 1)", "terminations": ["La, with P at 1.15 Å beneath it as cut", "Rh, with P at 1.19 Å beneath it as cut"]}, "method": {"name": "r²SCAN on a slab", "program": "dft", "known_error": "In our r²SCAN tests, work functions were 0.2 eV too low on average and up to 0.7 (37 faces of 16 crystals), and five elements' mean surface energies within 21% of measurement; compounds' are untested."}, "notes": ["The surface stress is rough: in our test on one face of a metal, it went from 0.8 to 1.9 N/m with the mesh and the thickness.", "The cut breaks 23.3 La–Rh (3.19 Å), 11.6 La–P (3.20 Å) and 5.8 Rh–P (2.40 Å) bonds per nm², for the two new faces together.", "The slab's two sides differ, so its energy and stress are their means, and any pair of numbers is in the order of the terminations.", "The slab is bare and stoichiometric. A learned potential (PET-OMat) chose its cut and starting positions, from which r²SCAN relaxed it, with its middle held. A reconstruction may have been missed, and no other thickness was tried."], "caution": "Some of these results are doubtful; see the notes after them.", "structure": {"cell": {"a": 4.145, "c": 14.354}, "sites": [["La", "4a", 0, 0, 0], ["Rh", "4a", 0, 0, 0.4126], ["P", "4a", 0, 0, 0.5798]], "relaxed_in": "r²SCAN", "starting_structure": "a calculated one from the Materials Project", "slab": {"atoms": 12, "thickness_A": 14.4, "surface_cell": {"a": 4.15, "b": 4.15, "gamma": 90.0}}}, "values": {"mean_surface_energy_J_per_m2": 1.47, "work_function_eV": [2.49, 4.41], "mean_tensile_surface_stress_averaged_over_directions_N_per_m": 0.6, "outer_atoms_move_out_from_slab_middle_A": [{"La": -0.27}, {"Rh": -0.24}]}, "ground_state": {"method": "r²SCAN", "program": "dft", "energy_above_hull_meV_per_atom": 0, "magnetic_order": "none"}, "notes_on_the_results": {"notes": ["The final run, on a finer mesh than the relaxation's, leaves forces of up to 0.14 eV/Å, so the moves are rough.", "Another cut of this face gives 1.53 J/m², as the mean of its two sides."]}, "run_times": {"this_property": ["The learned potential PET-OMat, first guess at the structure, which DFT may not use (6 atoms): 8 s on 4 vCPUs (AMD EPYC).", "The learned potential PET-OMat, screening and relaxations of candidate slabs, 3 runs (at most 112 atoms): from 27 s (1 face) to 2.7 min (12 faces) on 16 vCPUs, summing to 3.7 min.", "r²SCAN relaxation in a fixed cell, 4 runs (cell with vacuum): from 19 s (12 atoms, 81 k-points, 5 steps) to 96 s (24 atoms, 45 k-points, 6 steps) on 16 vCPUs (AMD EPYC), summing to 3.9 min.", "r²SCAN single point, 5 runs: from 22 s (12 atoms, 196 k-points, cell with vacuum) to 1.7 min (24 atoms, 98 k-points, cell with vacuum) on 16 vCPUs (AMD EPYC), summing to 5.1 min.", "r²SCAN single point, 3 runs (6 atoms): from 79 s (1,960 k-points) to 2.4 min (1,680 k-points) on 4 vCPUs (AMD EPYC), summing to 5.7 min.", "Together these used 3.8 vCPU-hours.", "These runs were for 4 cuts of its faces together."]}}